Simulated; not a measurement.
{"film": "amorphous In–Ga–Zn oxide (In:Ga:Zn = 1:2:1)", "defect": "none", "method": "Plane-wave PAW DFT in VASP 6.6.1, with the potentials In_d, Ga_d_GW, Zn, O and H, at 450 eV, in a periodic amorphous cell of about 72 metal atoms, made self-consistent at the one k-point (¼, ¼, ¼). Each run begins with a rough one in PBEsol, which in a charged cell gives a BRMIX warning, as it starts from neutral atoms. Every run is a single point at a structure that r²SCAN relaxed in our DFT code, in a cell that a learned potential had quenched. r²SCAN and LAK are meta-GGAs, and HSE06 is a screened hybrid. A shift is a core electron's binding energy, as XPS sees it, less its element's mean in the perfect cell. An initial-state shift has no hole, and is that of the depth of r²SCAN's 1s level, for the metals too. A shift with the hole comes from the cost in total energy of taking an electron from one atom's O 1s, In 3d, Ga 2p or Zn 2p shell and out of the cell, while the valence electrons relax, without spin, and the atoms and the other core electrons are held. That cost less the 1s level's depth is set against its mean over eight O, or two atoms of that metal, drawn at random from the perfect cell, and the difference is added to the initial-state shift. So a cell's drawn atoms of one element have the same mean shift in every method, and the methods' agreement on the metals is partly by construction. The crystals were relaxed in r²SCAN in VASP, and then run likewise. In, Ga and Zn count as bonded to O within 2.65, 2.35 and 2.5 Å, and to H within 2.45, 2.2 and 2.25, and H to O within 1.3.", "film's_making": "The film is modelled by 8 cubic, periodic and stoichiometric cells of 171 atoms, with no surface and no hydrogen of their own. A learned potential cooled each from a melt, at 10 K/ps from 1,900 to 700 K, at no pressure. r²SCAN relaxed the cells to zero pressure, though a cube keeps a shear stress of about 1 GPa, and aged them: it put a vacancy (neutral, and +2) or a proton at each O, or a hydride beside each metal atom, relaxed, undid that and relaxed again, and kept any form that was over 0.04 eV lower with no O–O or metal–metal bond. A wider search can still find lower ones. A sputtered or ALD film isn't made so, and its structure may differ.", "known_errors": "An initial-state shift can have the wrong sign beside a defect: in our first 450 or so defects, r²SCAN's hole added 0.4 to 1.0 eV at a hydroxyl, and took 0.3 to 1.0 eV from a metal with trapped electrons, 0.2 ± 0.1 from a hydride's metal and 0.1 ± 0.2 from an O beside a vacancy. Beside a charged defect that was alone, with no free carriers, the shifts would be roughly 0.2 eV higher for each positive charge and lower for each negative one, which can be 100% of them, and that isn't added. The few drawn atoms leave the zero of the shifts with a hole unsure by about 0.04 eV, or 8% of a shift of 0.5 eV. In five defects' cells, a cutoff of 600 eV or four k-points moved r²SCAN's shifts by at most 0.01 eV, or 2% of their mean size. Between gases, such shifts were within about 5% of those of PySCF with all electrons, though each metal had only two or three gases. No larger cell was tried, and no second code has repeated a film.", "lab_check": "Against hydroxyls' measured O 1s shifts in eight crystalline hydroxides and oxyhydroxides, r²SCAN's were 14% (0.16 eV) off on average, mostly too small, which passes our bar of 25%. LAK's and HSE06's were 12% off. In amorphous InGaZnO₄, ZnGa₂O₄ and ZnAl₂O₄, seven separations of O 1s from a metal's line, less the same in that metal's own oxide, were 92% (0.23 eV) off in r²SCAN, which misses that bar, though the sources themselves scatter by 0.1 to 0.3 eV. The shifts of metal–metal bonds in GaSe and InSe had the right sign and were 33% too small, but are too few for a test. No shift at a vacancy or a hydride was checked.", "series": "XPS shifts: perfect cells of amorphous In–Ga–Zn oxide (In:Ga:Zn = 1:2:1)", "cell": {"name": "cell 5", "atoms": "In18 Ga36 Zn18 O99", "side_Å": 13.03, "film's_density_g/cm³": 5.66}, "atoms": [{"line": "In 3d of atom 5", "neighbours": "O at 2.09, 2.10, 2.12, 2.17, 2.21 and 2.22 Å; nearest metal Zn at 3.10 Å", "initial-state_shift_in_r²SCAN_eV": -0.49, "shift_with_the_hole_eV": {"r²SCAN": -0.42, "LAK": -0.44, "HSE06": -0.41}}, {"line": "In 3d of atom 11", "neighbours": "O at 2.13, 2.15, 2.17, 2.24, 2.31, 2.37 and 2.59 Å; nearest metal Ga at 3.00 Å", "initial-state_shift_in_r²SCAN_eV": -0.06, "shift_with_the_hole_eV": {"r²SCAN": -0.14, "LAK": -0.11, "HSE06": -0.14}}, {"line": "Ga 2p of atom 36", "neighbours": "O at 1.80, 1.88, 1.89 and 1.92 Å; nearest metal Ga at 3.04 Å", "initial-state_shift_in_r²SCAN_eV": 0.54, "shift_with_the_hole_eV": {"r²SCAN": 0.53, "LAK": 0.54, "HSE06": 0.54}}, {"line": "Ga 2p of atom 40", "neighbours": "O at 1.83, 1.83, 1.87 and 1.90 Å; nearest metal Ga at 3.10 Å", "initial-state_shift_in_r²SCAN_eV": 0.2, "shift_with_the_hole_eV": {"r²SCAN": 0.21, "LAK": 0.2, "HSE06": 0.2}}, {"line": "Zn 2p of atom 55", "neighbours": "O at 1.96, 2.03, 2.09 and 2.17 Å; nearest metal Ga at 2.93 Å", "initial-state_shift_in_r²SCAN_eV": 0.6, "shift_with_the_hole_eV": {"r²SCAN": 0.62, "LAK": 0.63, "HSE06": 0.64}}, {"line": "Zn 2p of atom 69", "neighbours": "O at 1.98, 2.01, 2.06, 2.08 and 2.16 Å; nearest metal Zn at 2.99 Å", "initial-state_shift_in_r²SCAN_eV": -0.42, "shift_with_the_hole_eV": {"r²SCAN": -0.43, "LAK": -0.45, "HSE06": -0.46}}, {"line": "O 1s of atom 79", "neighbours_(and_how_many_O_each_metal_has)": "Ga at 1.80 Å (4 O), Ga at 1.83 Å (4 O), Zn at 1.94 Å (4 O)", "initial-state_shift_in_r²SCAN_eV": 0.0, "shift_with_the_hole_eV": {"r²SCAN": 0.22, "LAK": 0.22, "HSE06": 0.23}}, {"line": "O 1s of atom 83", "neighbours_(and_how_many_O_each_metal_has)": "Ga at 1.82 Å (4 O), Ga at 1.86 Å (4 O), In at 2.18 Å (5 O)", "initial-state_shift_in_r²SCAN_eV": 0.48, "shift_with_the_hole_eV": {"r²SCAN": 0.47, "LAK": 0.5, "HSE06": 0.48}}, {"line": "O 1s of atom 94", "neighbours_(and_how_many_O_each_metal_has)": "Ga at 1.85 Å (4 O), In at 2.01 Å (5 O), In at 2.09 Å (5 O)", "initial-state_shift_in_r²SCAN_eV": -0.61, "shift_with_the_hole_eV": {"r²SCAN": -0.62, "LAK": -0.64, "HSE06": -0.63}}, {"line": "O 1s of atom 110", "neighbours_(and_how_many_O_each_metal_has)": "Ga at 1.82 Å (4 O), Ga at 1.85 Å (4 O), Zn at 1.97 Å (4 O)", "initial-state_shift_in_r²SCAN_eV": -0.17, "shift_with_the_hole_eV": {"r²SCAN": 0.01, "LAK": 0.01, "HSE06": 0.01}}, {"line": "O 1s of atom 118", "neighbours_(and_how_many_O_each_metal_has)": "Ga at 1.91 Å (4 O), Ga at 1.92 Å (4 O), In at 2.28 Å (5 O), In at 2.38 Å (6 O)", "initial-state_shift_in_r²SCAN_eV": 0.8, "shift_with_the_hole_eV": {"r²SCAN": 0.66, "LAK": 0.66, "HSE06": 0.7}}, {"line": "O 1s of atom 143", "neighbours_(and_how_many_O_each_metal_has)": "Ga at 1.88 Å (4 O), Zn at 2.00 Å (4 O), Zn at 2.06 Å (4 O), In at 2.37 Å (7 O)", "initial-state_shift_in_r²SCAN_eV": -0.11, "shift_with_the_hole_eV": {"r²SCAN": -0.3, "LAK": -0.3, "HSE06": -0.33}}, {"line": "O 1s of atom 146", "neighbours_(and_how_many_O_each_metal_has)": "Ga at 1.81 Å (4 O), Zn at 2.01 Å (4 O), Zn at 2.06 Å (5 O), In at 2.24 Å (7 O)", "initial-state_shift_in_r²SCAN_eV": -0.47, "shift_with_the_hole_eV": {"r²SCAN": -0.51, "LAK": -0.54, "HSE06": -0.54}}, {"line": "O 1s of atom 167", "neighbours_(and_how_many_O_each_metal_has)": "Ga at 1.84 Å (4 O), Ga at 1.88 Å (5 O), In at 2.18 Å (5 O)", "initial-state_shift_in_r²SCAN_eV": 0.08, "shift_with_the_hole_eV": {"r²SCAN": 0.07, "LAK": 0.09, "HSE06": 0.08}}], "initial-state_shifts_of_all_its_atoms_in_r²SCAN_eV": {"In": {"atoms": 18, "standard_deviation": 0.3, "least": -0.49, "most": 0.47, "mean_by_neighbours,_where_three_or_more_have_them": {"the 10 with 5 O": 0.14, "the 7 with 6 O": -0.19}}, "Ga": {"atoms": 36, "standard_deviation": 0.29, "least": -0.55, "most": 0.8, "mean_by_neighbours,_where_three_or_more_have_them": {"the 27 with 4 O": 0.06, "the 9 with 5 O": -0.18}}, "Zn": {"atoms": 18, "standard_deviation": 0.38, "least": -0.66, "most": 0.6, "mean_by_neighbours,_where_three_or_more_have_them": {"the 13 with 4 O": 0.16, "the 5 with 5 O": -0.4}}, "O": {"atoms": 99, "standard_deviation": 0.39, "least": -0.92, "most": 1.03, "mean_by_neighbours,_where_three_or_more_have_them": {"the 13 with Ga2Zn": -0.09, "the 4 with Ga2Zn2": 0.12, "the 7 with Ga3": 0.54, "the 3 with GaZn3": 0.51, "the 8 with In2Ga": -0.21, "the 4 with In2Ga2": 0.31, "the 4 with In2GaZn": -0.27, "the 3 with In2Zn": -0.59, "the 19 with InGa2": 0.15, "the 5 with InGa2Zn": 0.19, "the 14 with InGaZn": -0.24, "the 7 with InGaZn2": 0.0}}}, "mean_binding_energy_of_O_1s_less_a_metal_line's,_less_the_same_in_its_crystalline_oxide_eV": {"In 3d, against In₂O₃": {"r²SCAN": 0.31, "LAK": 0.31, "HSE06": 0.31}, "Ga 2p, against β-Ga₂O₃": {"r²SCAN": -0.19, "LAK": -0.17, "HSE06": -0.21}, "Zn 2p, against ZnO": {"r²SCAN": -0.27, "LAK": -0.28, "HSE06": -0.25}}, "mean_seconds_for_one_hole_on_16_vCPUs,_with_the_last_two_starting_from_r²SCAN's_orbitals": {"the start in PBEsol": 300, "r²SCAN": 514, "LAK": 504, "HSE06": 3156}, "run_times": ["r²SCAN ground state, with core levels and field gradients, in VASP (171 atoms): 551 s on 16 vCPUs (AMD EPYC).", "single points with a core hole in r²SCAN, then LAK, then HSE06, in VASP, 14 runs (171 atoms): 2,887 to 5,660 s each on 16 vCPUs (AMD EPYC, Intel Xeon).", "LAK ground state, with core levels and field gradients, in VASP (171 atoms): 712 s on 16 vCPUs (Intel Xeon).", "HSE06 ground state, with core levels and field gradients, in VASP (171 atoms): 4,119 s on 16 vCPUs (AMD EPYC)."]}